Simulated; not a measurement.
{"formula": "Ca4MgAg", "space_group": "P4/mmm", "property": "plasma frequency and Fermi velocity", "method": {"name": "r²SCAN", "program": "The DFT code and BoltzTraP2 26.3.1", "known_error": "In our tests on 28 metals, its plasma frequencies missed the measured ones by 13% in the median and were mostly too high, most of all in the magnets Fe and FeSn, at 1.7 and 2.6 times the measured."}, "notes": ["BoltzTraP2 interpolated the bands from 1710 irreducible k-points. The sums over the Fermi surface are at 300 K, without spin–orbit coupling. The plasma frequency is Drude's, unscreened. All electrons are taken to have one mean free path λ, which isn't calculated. Correlations that make electrons heavier are left out."], "structure": {"cell": {"a": 3.788, "c": 13.779}, "sites": [["Ca", "2g", 0, 0, 0.3713], ["Ca", "2h", 0.5, 0.5, 0.1555], ["Mg", "1a", 0, 0, 0], ["Ag", "1d", 0.5, 0.5, 0.5]], "relaxed_in": "r²SCAN", "starting_structure": "a calculated one from the Alexandria database"}, "values": {"plasma_frequency_eV": 4.51, "rms_fermi_velocity_1e5_m_per_s": 5.36, "resistivity_times_mean_free_path_1e-16_ohm_m2": 15.0, "lowest_plasma_frequency_eV": 4.3, "highest_plasma_frequency_eV": 4.62, "resistivity_times_mean_free_path_along_best_axis_1e-16_ohm_m2": 14.1, "resistivity_times_mean_free_path_along_worst_axis_1e-16_ohm_m2": 17.1}, "ground_state": {"method": "r²SCAN", "program": "dft", "energy_above_hull_meV_per_atom": 38, "magnetic_order": "none"}, "notes_on_the_results": {"notes": ["The plasma frequency is 4.62 eV in the ab plane and 4.30 along c, with a root mean square of 4.51. On their own k-mesh, these sums have 0.89 states per eV and atom at the Fermi level.", "The resistivity times λ is 14.1 × 10⁻¹⁶ Ω m² in the ab plane and 17.1 along c, with a harmonic mean of 15.0.", "The remaining notes are on the crystal's structure and ground state.", "The crystal lies 38 meV per atom above another structure of this formula, one built by analogy with a form of Ca₄MgAu, in space group F-43m."]}, "run_times": {"this_property": ["r²SCAN single point with band energies, 2 runs (6 atoms, 256 k-points): 12 s (bands at 112 k-points) and 23 s (bands at 56 k-points) on 4 vCPUs.", "r²SCAN single point with band energies, 7 runs (6 atoms, 256 k-points): from 8 s (bands at 320 k-points) to 30 s (bands at 1,710 k-points) on 16 vCPUs (Intel Xeon), summing to 1.9 min.", "BoltzTraP2, band interpolation and Boltzmann transport, 5 runs (6 atoms, 6 bands): from 8 s (56 irreducible k-points) to 27 s (1,710 irreducible k-points) on 4 vCPUs (AMD EPYC), summing to 65 s.", "Together these used 38 vCPU-minutes."]}}